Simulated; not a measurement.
{"formula": "TiNi14Zn", "space_group": "P4/mmm", "property": "plasma frequency and Fermi velocity", "method": {"name": "r²SCAN", "program": "The DFT code and BoltzTraP2 26.3.1", "known_error": "In our tests on 28 metals, its plasma frequencies missed the measured ones by 13% in the median and were mostly too high, most of all in the magnets Fe and FeSn, at 1.7 and 2.6 times the measured."}, "notes": ["BoltzTraP2 interpolated the bands from 735 irreducible k-points. The sums over the Fermi surface are at 300 K, without spin–orbit coupling. The plasma frequency is Drude's, unscreened. All electrons are taken to have one mean free path λ, which isn't calculated. Correlations that make electrons heavier are left out.", "These are the figures of the magnetic order that is given, and can change much with that order.", "The remaining notes are on the crystal's structure and ground state.", "r²SCAN can give a metal moments that are too large, or that the real one lacks, and can choose the wrong order."], "values": {"plasma_frequency_eV": 3.6, "rms_fermi_velocity_1e5_m_per_s": 2.21, "resistivity_times_mean_free_path_1e-16_ohm_m2": 11.6, "lowest_plasma_frequency_eV": 2.93, "highest_plasma_frequency_eV": 3.89, "resistivity_times_mean_free_path_along_best_axis_1e-16_ohm_m2": 10.7, "resistivity_times_mean_free_path_along_worst_axis_1e-16_ohm_m2": 14.0, "spin_polarisation_of_current_percent": 43}, "structure": {"cell": {"a": 4.97, "c": 7.052}, "sites": [["Ti", "1a", 0, 0, 0], ["Ni", "1b", 0, 0, 0.5], ["Ni", "1d", 0.5, 0.5, 0.5], ["Ni", "2e", 0, 0.5, 0.5], ["Ni", "2f", 0, 0.5, 0], ["Ni", "8r", 0.2503, 0.2503, 0.2566], ["Zn", "1c", 0.5, 0.5, 0]], "relaxed_in": "r²SCAN", "starting_structure": "a calculated one from the Alexandria database"}, "ground_state": {"method": "r²SCAN", "program": "dft", "energy_above_hull_meV_per_atom": 38, "magnetic_order": "ferromagnetic"}, "notes_on_the_results": {"notes": ["The plasma frequency is 3.89 eV in the ab plane and 2.93 along c, with a root mean square of 3.60.", "The resistivity times λ is 10.7 × 10⁻¹⁶ Ω m² in the ab plane and 14.0 along c, with a harmonic mean of 11.6.", "The mean plasma frequency is 3.05 eV for the majority spin and 1.91 eV for the minority spin, which add in squares. In these sums the two spins have 0.15 and 0.95 states per eV and atom, with root-mean-square velocities of 5.04 and 1.27 × 10⁵ m/s. With one relaxation time, the current's spin polarisation is 43%, in favour of the majority spin."]}, "run_times": {"this_property": ["r²SCAN single point with band energies, 13 runs (16 atoms, 1,176 k-points, spin-polarised): from 34 s (bands at 140 k-points) to 2.1 min (bands at 160 k-points) on 16 vCPUs, summing to 15 min.", "BoltzTraP2, band interpolation and Boltzmann transport, 4 runs (16 atoms): from 7 s (25 bands, 54 irreducible k-points) to 15 s (25 bands, 735 irreducible k-points) on 4 vCPUs (AMD EPYC), summing to 41 s.", "Together these used 4.1 vCPU-hours."]}}